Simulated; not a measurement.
{"formula": "CeNiC2", "space_group": "Amm2", "property": "relaxed structure and ground state", "method": {"name": "revPBE", "program": "dft", "in_general": "The crystal is relaxed with density functional theory in a plane-wave PAW code, using revPBE, a GGA functional, with spin. DFT starts from a learned potential's guess (PET-MAD or PET-OMat) where that lies near the starting structure, and from the starting structure too where the guess goes far. A few collinear magnetic orders are tried wherever a moment survives, and the relaxation keeps the starting symmetry unless such an order lowers it. All this is at 0 K, for perfectly ordered crystals, without zero-point energy, spin–orbit coupling, a Hubbard U or long-range dispersion forces."}, "notes": ["Ce's 4f electrons are in the valence. Functionals often place such levels poorly, and we haven't tested revPBE on them."], "values": {"volume_Å3_per_atom": 13.32, "density_g_per_cm3": 6.95, "formation_energy_eV_per_atom": -0.216, "band_gap_eV": 0.0, "magnetic_order": "antiferromagnetic", "net_spin_moment_μB_per_formula_unit": 0.0, "largest_atomic_spin_moment_μB": 0.48}, "structure": {"cell": {"a": 3.859, "b": 4.561, "c": 6.053}, "sites": [["Ce", "2a", 0, 0, 0], ["Ni", "2b", 0.5, 0, 0.3949], ["C", "4e", 0.5, 0.1524, 0.7061]], "relaxed_in": "revPBE", "starting_structure": "a calculated one from the Materials Project", "before_relaxation": {"space_group": "Amm2", "cell": {"a": 3.863, "b": 4.509, "c": 6.059}, "sites": [["Ce", "2a", 0, 0, 0], ["Ni", "2b", 0.5, 0, 0.3945], ["C", "4e", 0.5, 0.1526, 0.7037]]}}, "notes_on_the_results": {"notes": ["Relaxed CeNiC₂: space group Amm2, 4 atoms in the primitive cell, 13.32 Å³ per atom, 6.95 g/cm³", "Neighbours: Ce has 8 C (4 at 2.71 and 4 at 2.79 Å) and 6 Ni (4 at 3.05 and 2 at 3.07 Å). Ni has 4 C (2 at 1.95 and 2 at 2.01 Å) and 6 Ce (4 at 3.05 and 2 at 3.07 Å). C has 1 C at 1.39 Å, 2 Ni at 1.95 and 2.01 Å and 4 Ce (2 at 2.71 and 2 at 2.79 Å). The shortest Ce–Ce distance is 3.79 Å and Ni–Ni 3.79 Å.", "Formation energy: −0.216 eV per atom, from fcc Ce (space group Fm-3m), ferromagnetic fcc Ni (space group Fm-3m) and graphite (space group P6_3/mmc).", "Magnetism: antiferromagnetic, with no net moment. Spins are opposed in all of the Ce–Ce pairs at 3.79 Å and in all at 3.86 Å. The spins form alternating (102) layers, 2.4 Å apart. The moments within atomic spheres, whose radii are about 0.4 of each atom's shortest bond and so grow with it, are Ce ±0.48 μB. DFT often gives a metal weak moments that the real one lacks, so these may not be real.", "This is the lowest state found from ten collinear starts. On the structure relaxed from parallel spins, rougher runs with fewer k-points give the states these energies in meV per Ce, by the share of Ce–Ce pairs that are opposed: this order (all at 3.79 Å, all at 3.86 Å and none at 6.05 Å), −5.6; none at 3.79 Å, all at 3.86 Å and none at 6.05 Å, −5.2; half at 3.79 Å, all at 3.86 Å and none at 6.05 Å, −3.7; half at 3.79 Å, all at 3.86 Å and all at 6.05 Å, −3.1; parallel, 0. With the full k-points, and relaxed only where that promised a gain, this state lies 5.5 meV per Ce below parallel spins. Relaxing this order promised next to no gain, so its structure is the one to which the parallel start relaxed. The list leaves out further states, from −2.6 up.", "Band gap (revPBE): none, so it is a metal. The density of states at the Fermi level, averaged over about 0.1 eV, is 1.47 per eV per atom."]}, "run_times": {"this_calculation": ["revPBE single point, 15 runs: from 6 s (4 atoms, 576 k-points, light settings) to 3.2 min (16 atoms, 160 k-points, spin-polarised, light settings) on 4 vCPUs (AMD EPYC), summing to 10 min.", "revPBE single point, 2 runs (8 atoms, spin-polarised): 15 s (336 k-points, light settings) and 2.8 min (2,025 k-points) on 16 vCPUs.", "revPBE relaxation (4 atoms, 672 k-points, spin-polarised, 7 steps): 97 s on 4 vCPUs (AMD EPYC).", "revPBE relaxation, 2 runs (4 atoms, spin-polarised): 87 s (4,050 k-points, 5 steps) and 1.8 min (4,032 k-points, 4 steps) on 16 vCPUs.", "revPBE single point with band energies (8 atoms, 2,025 k-points, bands at 348 k-points, spin-polarised): 45 s on 16 vCPUs (AMD EPYC).", "Together these used 2.7 vCPU-hours."]}}